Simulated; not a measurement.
{"formula": "CrAmOS2", "space_group": "C2/m", "property": "band gap", "method": {"name": "HSE06, without phonons or spin–orbit coupling", "program": "our DFT code", "known_error": "We have no test on such magnets, and in our tests on four magnetic dioxides of actinides HSE06 missed the measured gap by 0.3 eV on average."}, "notes": ["The least direct gap is taken within one spin.", "With americium this gap may depend on the code: in our one test, of its diiodide, VASP's was 0.4 eV narrower than our DFT code's.", "HSE06 can hold up moments and open a false gap in a compound that is really a metal, as many with one d electron or a mixed valence are.", "HSE06 with spin–orbit coupling isn't set up here for magnets.", "Spin–orbit coupling, which is left out, splits a partly filled f shell, and may change this gap markedly.", "Coordinates of k are in the reciprocal axes of the conventional cell.", "The remaining notes are on the crystal's structure and ground state.", "Nearly all the compounds of Am from which the hull is built are copies of like elements' compounds, so a missing competing phase is likelier than usual.", "A partly filled 5f shell has several states in r²SCAN, and a calculation can end in one that is up to 0.1 eV per atom above the lowest, with another gap and another ranking of the magnetic orders. In our tests against measurement, r²SCAN bound trivalent americium too weakly, by about 0.8 eV for each Am atom, and tetravalent by 0.4. So it can make americium divalent where it really isn't.", "The ground state's moments on americium are the spins alone, without the orbital moments that spin–orbit coupling brings. In trivalent americium, the usual kind, the orbital moment cancels the spin, so americium may really have no moment.", "r²SCAN puts the filled 5f levels of americium too high and the empty ones too low, so the real gap may be much wider than r²SCAN's.", "The ground state's two gaps alone don't show whether spin–orbit coupling has inverted the bands.", "r²SCAN can choose the wrong magnetic order, or give one to a crystal that really has none."], "structure": {"cell": {"a": 11.353, "b": 3.687, "c": 7.896, "beta": 90.63}, "sites": [["Cr", "2a", 0, 0, 0], ["Cr", "2d", 0, 0.5, 0.5], ["Am", "4i", 0.2298, 0, 0.2923], ["O", "4i", 0.333, 0, 0.5596], ["S", "4i", 0.0444, 0, 0.6986], ["S", "4i", 0.3631, 0, 0.9698]], "relaxed_in": "r²SCAN", "starting_structure": "a guess, made by putting other elements into another crystal's structure, with its cell estimated from like compounds, by learned potentials and a fit to DFT's volumes"}, "values": {"band_gap_eV": 1.25, "gap_type": "indirect", "valence_top_at": "zone-boundary point k = (0, 0, 0.5)", "conduction_bottom_at": "zone-boundary point k = (0.5, 0.5, −0.5)", "least_direct_gap_eV": 1.56, "least_direct_gap_at": "Γ", "band_gap_with_spin_orbit_eV": null}, "ground_state": {"method": "r²SCAN", "program": "our DFT code", "energy_above_hull_meV_per_atom": 0, "band_gap_eV": 0.15, "band_gap_with_spin_orbit_eV": 0.14, "magnetic_order": "ferromagnetic"}, "notes_on_the_results": {"notes": ["Both edges belong to the majority spin."]}, "run_times": {"this_property": ["Our DFT code, HSE06 single point with band energies, 2 runs (10 atoms, 48 k-points, bands at 3 k-points, spin-polarised): 2.6 to 4.8 min each on 16 vCPUs (Intel Xeon).", "Our DFT code, PBEsol+U single point, 6 runs (10 atoms, 24 k-points, spin-polarised): 15 to 23 s each on 4 vCPUs (Intel Xeon), summing to 1.8 min.", "Our DFT code, PBEsol+U search for the lowest filling of the orbitals (10 atoms, 24 k-points, spin-polarised, light settings): 66 s on 4 vCPUs (Intel Xeon).", "Together these used 2.2 vCPU-hours."]}}